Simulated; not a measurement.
{"formula": "La5AsTe4", "space_group": "I4/mmm", "property": "plasma frequency and Fermi velocity", "method": {"name": "r²SCAN+rVV10", "program": "The DFT code and BoltzTraP2 26.3.1", "known_error": "In our tests on 28 metals, its plasma frequencies missed the measured ones by 13% in the median and were mostly too high, most of all in the magnets Fe and FeSn, at 1.7 and 2.6 times the measured."}, "notes": ["BoltzTraP2 interpolated the bands from 456 irreducible k-points. The sums over the Fermi surface are at 300 K, without spin–orbit coupling. The plasma frequency is Drude's, unscreened. All electrons are taken to have one mean free path λ, which isn't calculated. Correlations that make electrons heavier are left out."], "structure": {"cell": {"a": 4.52, "c": 32.171}, "sites": [["La", "2a", 0, 0, 0], ["La", "4e", 0, 0, 0.2034], ["La", "4e", 0, 0, 0.4073], ["As", "2b", 0, 0, 0.5], ["Te", "4e", 0, 0, 0.101], ["Te", "4e", 0, 0, 0.3042]], "relaxed_in": "r²SCAN+rVV10", "starting_structure": "a calculated one from the Alexandria database"}, "values": {"plasma_frequency_eV": 3.89, "rms_fermi_velocity_1e5_m_per_s": 5.86, "resistivity_times_mean_free_path_1e-16_ohm_m2": 19.8, "lowest_plasma_frequency_eV": 3.09, "highest_plasma_frequency_eV": 4.24, "resistivity_times_mean_free_path_along_best_axis_1e-16_ohm_m2": 16.8, "resistivity_times_mean_free_path_along_worst_axis_1e-16_ohm_m2": 30.7}, "ground_state": {"method": "r²SCAN+rVV10", "program": "dft", "energy_above_hull_meV_per_atom": 22, "magnetic_order": "none"}, "notes_on_the_results": {"notes": ["The plasma frequency is 4.24 eV in the ab plane and 3.09 along c, with a root mean square of 3.89. On their own k-mesh, these sums have 0.55 states per eV and atom at the Fermi level.", "The resistivity times λ is 16.8 × 10⁻¹⁶ Ω m² in the ab plane and 30.7 along c, with a harmonic mean of 19.8."]}, "run_times": {"this_property": ["r²SCAN+rVV10 single point with band energies, 7 runs (10 atoms, 144 k-points): from 8 s (bands at 30 k-points) to 41 s (bands at 320 k-points) on 16 vCPUs (AMD EPYC), summing to 3.3 min.", "BoltzTraP2, band interpolation and Boltzmann transport, 4 runs (10 atoms, 7 bands): from 4 s (30 irreducible k-points) to 6 s (456 irreducible k-points) on 4 vCPUs (Intel Xeon), summing to 18 s.", "Together these used 54 vCPU-minutes."]}}